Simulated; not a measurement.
{"formula": "Ca6AuSb2", "space_group": "P-62m", "property": "Mössbauer parameters", "of": {"nucleus": "121Sb"}, "method": {"name": "r²SCAN+rVV10", "program": "dft", "known_error": "In our tests its isomer shifts missed 16 measured ones by 0.5 mm/s on average, and its quadrupole couplings missed 83 measured ones of various elements, three of them Sb's, by 10% in the median."}, "notes": ["The parameters are for atoms at rest. Velocities are for the γ ray of 37.13 keV. The coupling is eQVzz, for the ground level's tabulated quadrupole moment Q of −543 mb (Stone, IAEA, INDC(NDS)-0833, 2021).", "The isomer shift is against InSb, from the density at the nucleus by a straight line that is fitted to the measured shifts of 16 sites. In our tests that line put InSb itself at +0.47 mm/s, and not at zero. How well it ranks similar crystals hasn't been tested.", "Spin–orbit coupling is left out, which can move the gradients at and beside Au and Sb. In our tests it moved some heavy elements' by next to nothing, and Bi's in Bi₂Se₃ by over half."], "values": {"sites": {"Sb": {"isomer_shift_mm_per_s": 1.48, "quadrupole_coupling_mm_per_s": -0.32, "Vzz_1e21_V_per_m2": 0.73, "asymmetry": 0, "Vzz_axis": "along c"}}}, "structure": {"cell": {"a": 8.257, "c": 4.57}, "sites": [["Ca", "3f", 0.4084, 0, 0], ["Ca", "3g", 0.7527, 0, 0.5], ["Au", "1a", 0, 0, 0], ["Sb", "2d", "1/3", "2/3", 0.5]], "relaxed_in": "r²SCAN+rVV10", "starting_structure": "a calculated one from the Alexandria database"}, "ground_state": {"method": "r²SCAN+rVV10", "program": "dft", "energy_above_hull_meV_per_atom": 19, "magnetic_order": "none"}, "notes_on_the_results": {"notes": ["By Löwdin's projections, Sb's valence shell holds 1.58 s and 4.30 p electrons, of which the p orbital along the axis of Vzz holds 1.44 electrons, and the two across it 1.43 each on average. These counts move charge from anions to cations, so they compare only between sites with like neighbours, and to about 0.03 electron. In our tests an imbalance of under 0.2 electron followed the gradient poorly. In a few test crystals an s electron was worth about −19 mm/s of shift, and a p electron +1."]}, "run_times": {"this_property": ["r²SCAN+rVV10 single point with electric field gradients, 2 runs (9 atoms): 16 s (896 k-points) and 24 s (1,800 k-points) on 16 vCPUs (AMD EPYC).", "r²SCAN+rVV10 single point (9 atoms, 396 k-points): 38 s on 4 vCPUs (AMD EPYC).", "Together these used 13 vCPU-minutes."]}}